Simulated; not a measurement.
{"formula": "Rb2ZnSeS", "space_group": "P2_1/m", "property": "spin–orbit splittings at the band edges", "method": {"name": "r²SCAN with spin–orbit coupling", "program": "dft", "known_error": "In our tests on 11 semiconductors with no atom heavier than tellurium, r²SCAN's split-off energies were typically 5% under the measured ones (in Carrier and Wei, arXiv:cond-mat/0403409), while its gaps are usually too narrow, and its spin splittings have had only one test against measurement (Sakano et al., arXiv:1205.3005)."}, "notes": ["The bands, and so the gap, were made self-consistent with spin–orbit coupling, with no atom moved.", "The crystal has an inversion, which with time reversal keeps every level twofold, so no band's spins are split.", "The remaining notes are on the crystal's structure and ground state.", "The gap in r²SCAN+rVV10 is typically 20 to 30% too narrow, by our tests."], "structure": {"cell": {"a": 7.759, "b": 4.127, "c": 10.572, "beta": 107.4}, "sites": [["Rb", "2e", 0.1736, 0.25, 0.3989], ["Rb", "2e", 0.2154, 0.25, 0.9477], ["Zn", "2e", 0.4955, 0.25, 0.7347], ["Se", "2e", 0.6855, 0.25, 0.3114], ["S", "2e", 0.7876, 0.25, 0.8209]], "relaxed_in": "r²SCAN+rVV10", "starting_structure": "a calculated one from the Alexandria database"}, "values": {"r²SCAN_gap_without_the_coupling_eV": 1.69, "r²SCAN_gap_with_the_coupling_eV": 1.69, "valence_top_at": "Γ", "conduction_bottom_at": "Γ", "valence_spin_splitting_meV": 0, "valence_spin_splitting_coefficient_α_eV_Å": 0, "conduction_spin_splitting_meV": 0, "conduction_spin_splitting_coefficient_α_eV_Å": 0}, "ground_state": {"method": "r²SCAN+rVV10", "program": "dft", "energy_above_hull_meV_per_atom": 109, "magnetic_order": "none"}, "notes_on_the_results": {"notes": ["Without the coupling, neither edge is a threefold level that lies clear of the other bands, so no split-off energy is given."]}, "run_times": {"this_property": ["r²SCAN single point, 2 runs (10 atoms): 24 s (30 k-points) and 40 s (120 k-points) on 4 vCPUs (Intel Xeon).", "r²SCAN single point with band energies (10 atoms, 30 k-points, bands at 88 k-points): 12 s on 16 vCPUs (Intel Xeon).", "r²SCAN single point with band energies (10 atoms, 30 k-points, bands at 5 k-points): 12 s on 4 vCPUs (Intel Xeon).", "r²SCAN+SOC single point with band energies (10 atoms, 30 k-points, with a search for the band edges over many further k-points): 18 s on 16 vCPUs (Intel Xeon).", "Together these used 13 vCPU-minutes."]}}